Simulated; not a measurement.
{"formula": "Ca2Ir3AgSn4", "space_group": "P-4m2", "property": "relaxed structure and formation energy", "method": {"name": "r²SCAN", "program": "our DFT code", "known_error": "On alloys and other crystals with few anions or none in our tests, it missed measured formation enthalpies by 0.05 eV per atom and volumes by 1.5% on average. Its competing phases and elements may have used any of our builds. Put on one zero, their energies agreed within 0.13 meV per atom in nine of ten, but about one magnetic run in fifty ended in another state."}, "notes": ["A learned potential took the relaxation's first steps, and DFT finished it. No distortion of lower symmetry was looked for, except any that an order of spins or orbitals brings, so the crystal may be unstable against one.", "The values with spin–orbit coupling rest on a further run, with no atom moved. All the others leave it out. In our tests on six compounds, our DFT code and VASP differed by 0.01 eV per atom on average in the coupling's effect on the formation energy.", "The hull is built from a list of measured and predicted phases of these elements, in the same method. Most of those were relaxed by a learned potential and then loosely by DFT, which in a few left the potential's cell as it was.", "In our tests the cohesive energies of 22 transition metals missed by 0.4 eV per atom on average, and a compound carries its elements' errors in proportion.", "The states at the Fermi level are averaged over about 0.1 eV.", "A label such as Ir1 counts that element's sites, in the structure's order.", "The formation energy is relative to fcc Ca, fcc Ir, fcc Ag and grey Sn.", "Our list of phases has no other structure of this formula, so none was compared.", "r²SCAN puts grey tin, the reference for Sn, about 0.1 eV per atom too far below white tin, the metal (against the real difference in Mehl et al., arXiv:2010.07168). So a metal's formation energy can be about 0.1 eV too high for each Sn atom, as our fit to measured intermetallics also finds, with a wide scatter. That changes its energy above the hull only where elemental Sn is a competing phase."], "structure": {"cell": {"a": 4.469, "c": 11.046}, "sites": [["Ca", "2g", 0, 0.5, 0.2534], ["Ir", "1a", 0, 0, 0], ["Ir", "2g", 0, 0.5, 0.6306], ["Ag", "1b", 0.5, 0.5, 0], ["Sn", "1c", 0.5, 0.5, 0.5], ["Sn", "1d", 0, 0, 0.5], ["Sn", "2g", 0, 0.5, 0.8647]], "relaxed_in": "r²SCAN", "before_relaxation": {"source": "a calculated one from the Alexandria database", "space_group": "P-4m2", "cell": {"a": 4.526, "c": 11.057}, "sites": [["Ca", "2g", 0, 0.5, 0.252], ["Ir", "1a", 0, 0, 0], ["Ir", "2g", 0, 0.5, 0.6295], ["Ag", "1b", 0.5, 0.5, 0], ["Sn", "1c", 0.5, 0.5, 0.5], ["Sn", "1d", 0, 0, 0.5], ["Sn", "2g", 0, 0.5, 0.865]]}}, "values": {"formation_energy_eV_per_atom": -0.424, "energy_above_hull_meV_per_atom": 93, "cohesive_energy_eV_per_atom": 4.57, "band_gap_eV": 0.0, "states_at_fermi_level_per_eV_per_atom": 0.55, "unenhanced_sommerfeld_coefficient_mJ_per_K2_per_mol_of_atoms": 1.29, "density_g_per_cm3": 9.33, "volume_Å3_per_atom": 22.06, "magnetic_order": "none", "formation_energy_with_spin_orbit_eV_per_atom": -0.412, "band_gap_with_spin_orbit_eV": 0.0, "states_at_fermi_level_with_spin_orbit_per_eV_per_atom": 0.54, "dimensions_of_bonding": 3, "is_polar": false, "nearest_neighbours_Å": {"Ir–Sn": 2.59, "Ag–Sn": 2.69, "Ca–Ir": 3.41}, "neighbours": {"Ca": "6 Ir (4 at 3.41 and 2 at 3.58 Å), 8 Sn (4 at 3.42 and 4 at 3.52 Å) and 2 Ag at 3.58 Å", "Ir1": "4 Sn at 2.69 Å, 4 Ag at 3.16 Å and 4 Ca at 3.58 Å", "Ir2": "5 Sn (1 at 2.59 and 4 at 2.66 Å) and 4 Ca at 3.41 Å", "Ag": "4 Sn at 2.69 Å, 4 Ir at 3.16 Å and 4 Ca at 3.58 Å", "Sn1 and Sn2": "4 Ir at 2.66 Å, 4 Sn at 3.16 Å and 4 Ca at 3.52 Å [distorted cuboctahedron]", "Sn3": "3 Ir (1 at 2.59 and 2 at 2.69 Å), 2 Ag at 2.69 Å and 4 Ca at 3.42 Å"}, "lowest_mixture_of_other_formulas": [{"formula": "CaIrSn2", "space_group": "Cmcm", "share_of_atoms": 0.56, "formation_energy_eV_per_atom": -0.629, "structure_is_from": "the Materials Project"}, {"formula": "CaIr4Sn6", "space_group": "I-42m", "share_of_atoms": 0.22, "formation_energy_eV_per_atom": -0.454, "structure_is_from": "OQMD"}, {"formula": "CaIr2", "space_group": "P6_3/mmc", "share_of_atoms": 0.12, "formation_energy_eV_per_atom": -0.545, "structure_is_by_analogy": true}, {"formula": "Ag", "share_of_atoms": 0.1}], "energy_above_that_mixture_meV_per_atom": 93}, "notes_on_the_results": {"notes": ["No lower state came from starting with parallel or opposed spins."]}, "run_times": {"relaxation_and_ground_state": ["The learned potential PET-MAD, first guess at the structure, which DFT may not use (10 atoms): 14 s on 4 vCPUs (AMD EPYC).", "Our DFT code, r²SCAN single point, 10 runs: from 19 s (10 atoms, 144 k-points, light settings) to 1.8 min (20 atoms, 72 k-points, spin-polarised, light settings) on 4 vCPUs (Intel Xeon), summing to 7.5 min.", "Our DFT code, r²SCAN single point (20 atoms, 72 k-points, spin-polarised, light settings): 74 s on 16 vCPUs (AMD EPYC).", "Our DFT code, r²SCAN relaxation (10 atoms, 192 k-points, 5 steps): 9 s on 16 vCPUs (AMD EPYC).", "Our DFT code, r²SCAN single point with band energies (10 atoms, 196 k-points, bands at 121 k-points): 18 s on 16 vCPUs (AMD EPYC).", "Our DFT code, r²SCAN single point with density of states (10 atoms, 147 k-points, 1,176-point k-mesh for the density of states): 20 s on 16 vCPUs (Intel Xeon).", "Our DFT code, r²SCAN+SOC single point with density of states (10 atoms, 147 k-points, 1,176-point k-mesh for the density of states): 2.0 min on 16 vCPUs (Intel Xeon).", "Together these used 95 vCPU-minutes."]}}